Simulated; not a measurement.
{"material": "amorphous SiO₂/largely crystalline HfO₂ with an oxide layer of 50% Ag and 50% Sn", "family": "dipole layers between amorphous silica and largely crystalline hafnia", "design": {"dopant": "Ag", "codopant": "Sn", "share": 50}, "added_cations_1e14_per_cm2": {"Ag": 3.63, "Sn": 3.63}, "method": "Learned potentials made this structure. NEP89 quenched the two films, and PET-MAD relaxed them, and then, with every mass set to 25 u, melted the middle of the stack at 5000 K, held it at 3200 K for 4.5 ps, cooled it to 1400 K in 9 ps and then to 100 K, and relaxed it. r²SCAN at 500 eV (PAW, Γ point, dipole correction) then relaxed it for up to 12 steps, towards 0.12 eV/Å. Atoms tagged 0 stayed where the potentials put them, and those tagged 2 moved as one body. The undoped stacks' and crystalline oxides' values were calculated beforehand in the DFT code, with the same PAW files. A threshold shift is the vacuum step of a blank, which is the same stack with a layer of HfO₂, less this stack's.", "check_against_measurements": "This method missed its check: for six elements, differences between mean shifts were 0.32 V off, where 0.25 was allowed and predicting no change gives 0.44. That supports a large change's direction, and not its size. The other quantities are unchecked. No measured shift was compared for Ag. No measured shift was compared for Sn.", "limits": "There is no silicon channel, gate metal or fixed charge, and the layer was put at the interface by hand. The potentials have no explicit long-range electrostatics. PET-MAD's energies favour large dipoles more than r²SCAN's do, so it probably exaggerates differences between layers. The slab's free faces can set its gap. The melt's height is fixed by an assumed volume for each oxide, which the added thickness mostly repeats.", "note": "This is one small glass. Its step scatters from glass to glass by 0.6 to 1.2 V, depending on the layer, so only the mean of many is a prediction. A state's shares are as the DFT code divides it among the atoms, and another division would give other shares.", "zero_of_the_shifts": "The blank only adds HfO₂ to HfO₂, which should shift nothing, yet its vacuum step lies 0.26 ± 0.05 V from that of the stack with no layer, for an unknown cause. So the zero of these shifts is unsure by about that much, and those from the blank were mostly more negative than the measured ones.", "threshold_shift_of_all_cells_V": {"mean": -0.548, "standard_error": 0.089, "cells": 108, "mean_from_the_stack_with_no_layer": -0.274}, "left_out_of_the_mean_because": "the gap was under 0.2 eV", "r2SCAN": {"vacuum_step_hafnia_less_silica_eV": -1.788, "slab_gap_eV": 0.105, "highest_filled_state_shares": {"Si": 0.02, "O": 0.4, "Hf": 0.0, "Ag": 0.55, "Sn": 0.02}, "lowest_empty_state_shares": {"Si": 0.02, "O": 0.49, "Hf": 0.01, "Ag": 0.34, "Sn": 0.14}, "threshold_shift_V": -0.053, "largest_force_left_eV_per_angstrom": 0.092, "dopants": {"Ag": {"effective_coordination_number": 2.25, "oxygen_bond_angstrom": 2.145, "share_of_its_oxygens_on_Si": 0.57, "share_of_its_oxygens_on_Hf": 0.29}, "Sn": {"effective_coordination_number": 5.0, "oxygen_bond_angstrom": 2.084, "share_of_its_oxygens_on_Si": 0.3, "share_of_its_oxygens_on_Hf": 0.85}}, "Si_O_Si_bridges": 42, "oxygens_on_one_Si": 12, "O_O_bonds": 0}, "structure_from_the_learned_potentials": {"cell_angstrom": [10.5, 10.5, 29.0], "elements": "Si O O O O Si Si O O O Si O Si O O Si Si O Si Si O O O O O O O Si O O Si O O O O O O O Si O Si Si O O Si O Si O O O O Si O O O O Si O O O Si O O Si O O Si O O Si Si Si O O O O Hf O O Hf Hf O O O O O Hf O O O O O Hf O O O Hf O O O O O O Hf O O Hf Hf Hf O O O O O Hf O O Hf Hf Hf O O Hf O O Hf O O O O Hf Hf O O Hf O Hf O Hf Hf O Hf Hf O O Ag O Ag O O O Sn O Sn O O O Ag Sn Sn Ag O", "tags": "111110100100100011010101010011010011110010011010100100100001111001011011112111211211121112121122212211112122121221111112222221212122112222122222111111111111111111", "positions_angstrom": [[9.558, 3.626, 12.374], [6.564, 9.748, 12.202], [2.54, 8.566, 11.268], [6.872, 1.817, 13.237], [8.486, 4.801, 12.752], [1.683, 9.349, 5.948], [9.054, 7.073, 9.605], [3.358, 4.165, 8.544], [4.925, 0.256, 5.706], [8.129, 8.3, 10.12], [9.61, 0.079, 6.133], [5.833, 0.377, 8.173], [3.393, 1.835, 11.422], [0.012, 7.313, 8.825], [5.95, 8.423, 5.376], [5.747, 9.278, 8.443], [7.826, 2.627, 9.988], [2.964, 3.343, 11.898], [7.364, 8.308, 6.221], [4.554, 0.967, 16.116], [2.105, 6.207, 7.792], [0.561, 4.262, 12.441], [8.967, 1.576, 5.955], [9.552, 2.536, 13.578], [4.511, 8.769, 7.497], [5.62, 8.835, 9.971], [7.072, 8.589, 7.804], [4.584, 9.181, 5.903], [7.273, 1.211, 10.692], [4.892, 7.606, 11.976], [1.116, 0.447, 8.253], [4.82, 1.313, 11.924], [8.209, 4.13, 6.645], [3.106, 8.949, 5.225], [7.734, 8.53, 16.176], [2.704, 6.021, 12.266], [6.738, 3.765, 9.979], [6.112, 0.895, 15.689], [8.014, 2.541, 6.877], [8.266, 6.064, 8.545], [6.371, 0.87, 12.031], [0.682, 6.831, 7.42], [0.907, 7.991, 6.342], [2.332, 0.718, 11.896], [6.338, 8.314, 11.393], [1.533, 2.036, 8.238], [9.084, 2.305, 15.112], [8.243, 2.182, 8.449], [1.594, 4.937, 10.185], [2.145, 10.183, 7.26], [6.48, 2.259, 6.469], [1.589, 9.893, 11.286], [10.131, 0.107, 7.69], [10.202, 5.732, 6.764], [0.049, 5.59, 16.408], [7.892, 6.78, 6.051], [8.597, 5.654, 6.995], [3.987, 2.076, 7.278], [8.492, 9.428, 5.813], [9.499, 6.359, 11.014], [1.958, 4.639, 11.743], [3.648, 6.527, 9.896], [9.176, 2.955, 10.932], [5.31, 1.259, 6.91], [0.48, 10.253, 5.254], [3.53, 1.85, 9.822], [3.064, 2.584, 8.476], [1.197, 10.311, 9.74], [7.232, 7.14, 12.181], [2.675, 5.5, 9.111], [3.447, 7.225, 11.37], [8.666, 6.404, 12.412], [8.846, 0.725, 15.4], [5.364, 3.635, 16.402], [1.99, 9.211, 21.961], [5.854, 3.129, 18.978], [5.442, 1.18, 19.464], [2.205, 5.036, 18.104], [8.988, 9.211, 21.96], [3.893, 9.196, 18.002], [1.91, 6.367, 19.566], [3.74, 8.885, 23.774], [3.442, 2.671, 19.745], [1.698, 0.119, 17.869], [0.31, 5.195, 20.112], [1.985, 1.238, 21.76], [3.964, 3.691, 18.081], [3.744, 5.463, 20.11], [7.711, 5.83, 16.273], [5.489, 3.959, 21.96], [0.146, 2.448, 19.181], [8.99, 3.963, 21.963], [5.59, 6.36, 19.738], [4.797, 8.036, 19.309], [3.738, 1.192, 23.714], [0.238, 6.444, 23.724], [3.74, 10.324, 22.243], [7.74, 3.169, 15.51], [7.239, 6.443, 23.719], [1.99, 3.963, 21.958], [2.224, 8.095, 18.518], [7.226, 0.412, 20.19], [0.303, 10.485, 20.11], [7.588, 10.466, 16.819], [0.242, 3.633, 23.773], [7.406, 7.251, 18.794], [5.488, 7.738, 23.35], [0.238, 10.326, 22.244], [8.937, 6.104, 19.596], [7.238, 3.633, 23.775], [7.887, 1.871, 17.965], [0.238, 8.886, 23.773], [8.986, 1.239, 21.763], [3.703, 0.034, 19.886], [9.383, 6.979, 15.681], [10.303, 2.763, 16.115], [2.104, 2.692, 17.37], [0.399, 4.022, 17.6], [9.053, 1.132, 19.538], [8.988, 7.739, 23.35], [8.99, 6.49, 21.766], [3.74, 6.443, 23.722], [5.488, 2.487, 23.349], [5.486, 1.238, 21.763], [0.238, 1.193, 23.716], [1.918, 1.416, 19.484], [7.237, 8.884, 23.774], [9.137, 10.132, 18.185], [5.486, 6.486, 21.766], [3.935, 1.936, 14.95], [8.989, 2.488, 23.349], [1.988, 7.74, 23.353], [0.032, 8.506, 16.308], [7.238, 5.201, 20.261], [0.239, 5.078, 22.25], [5.49, 9.209, 21.957], [3.74, 5.076, 22.248], [7.24, 1.192, 23.72], [7.132, 3.82, 17.466], [7.239, 5.075, 22.248], [1.988, 6.49, 21.769], [1.989, 2.488, 23.345], [7.24, 10.326, 22.246], [3.739, 3.634, 23.773], [10.393, 7.483, 19.234], [4.675, 6.268, 14.842], [5.553, 5.435, 17.955], [0.132, 9.948, 14.312], [4.654, 7.806, 16.546], [8.937, 4.537, 18.301], [0.279, 9.632, 12.158], [6.458, 7.181, 16.986], [5.859, 10.152, 18.021], [0.386, 9.097, 18.198], [5.304, 4.593, 13.685], [9.401, 7.038, 13.714], [4.354, 1.599, 17.622], [9.087, 10.19, 10.869], [1.699, 1.186, 15.925], [5.806, 2.902, 14.55], [5.919, 4.499, 11.711], [3.601, 10.173, 16.143]]}, "structure_after_r2SCAN": {"cell_angstrom": [10.5, 10.5, 29.0], "elements": "Si O O O O Si Si O O O Si O Si O O Si Si O Si Si O O O O O O O Si O O Si O O O O O O O Si O Si Si O O Si O Si O O O O Si O O O O Si O O O Si O O Si O O Si O O Si Si Si O O O O Hf O O Hf Hf O O O O O Hf O O O O O Hf O O O Hf O O O O O O Hf O O Hf Hf Hf O O O O O Hf O O Hf Hf Hf O O Hf O O Hf O O O O Hf Hf O O Hf O Hf O Hf Hf O Hf Hf O O Ag O Ag O O O Sn O Sn O O O Ag Sn Sn Ag O", "tags": "111110100100100011010101010011010011110010011010100100100001111001011011112111211211121112121122212211112122121221111112222221212122112222122222111111111111111111", "positions_angstrom": [[9.333, 3.695, 12.302], [6.259, 9.833, 12.254], [2.186, 8.475, 11.295], [6.876, 1.857, 13.166], [8.211, 4.859, 12.628], [1.683, 9.349, 5.948], [9.058, 7.137, 9.522], [3.358, 4.165, 8.544], [4.925, 0.256, 5.706], [8.375, 8.545, 9.848], [9.61, 0.079, 6.133], [5.833, 0.377, 8.173], [3.277, 1.865, 11.435], [0.012, 7.313, 8.825], [5.95, 8.423, 5.376], [5.747, 9.278, 8.443], [7.694, 2.623, 9.917], [2.669, 3.297, 11.908], [7.364, 8.308, 6.221], [4.349, 0.807, 15.938], [2.105, 6.207, 7.792], [0.307, 4.38, 12.358], [8.967, 1.576, 5.955], [9.409, 2.584, 13.468], [4.511, 8.769, 7.497], [5.585, 8.805, 9.98], [7.072, 8.589, 7.804], [4.584, 9.181, 5.903], [7.128, 1.201, 10.642], [4.538, 7.746, 12.118], [1.116, 0.447, 8.253], [4.739, 1.554, 12.029], [8.209, 4.13, 6.645], [3.106, 8.949, 5.225], [7.595, 8.398, 16.018], [2.494, 5.982, 12.303], [6.571, 3.724, 9.82], [5.882, 0.792, 15.427], [8.014, 2.541, 6.877], [8.266, 6.064, 8.545], [6.248, 0.95, 12.004], [0.682, 6.831, 7.42], [0.907, 7.991, 6.342], [2.381, 0.615, 11.912], [5.92, 8.406, 11.529], [1.533, 2.036, 8.238], [8.923, 2.167, 14.951], [8.243, 2.182, 8.449], [1.526, 4.943, 10.129], [2.145, 10.183, 7.26], [6.48, 2.259, 6.469], [1.468, 9.93, 11.291], [10.131, 0.107, 7.69], [10.202, 5.732, 6.764], [-0.151, 5.342, 16.107], [7.892, 6.78, 6.051], [8.597, 5.654, 6.995], [3.987, 2.076, 7.278], [8.492, 9.428, 5.813], [9.332, 6.443, 10.975], [1.744, 4.635, 11.706], [3.567, 6.537, 9.987], [8.997, 2.996, 10.877], [5.31, 1.259, 6.91], [0.48, 10.253, 5.254], [3.503, 1.863, 9.85], [3.064, 2.584, 8.476], [1.138, 10.351, 9.76], [7.006, 7.259, 11.952], [2.675, 5.5, 9.111], [3.174, 7.206, 11.43], [8.4, 6.465, 12.287], [8.635, 0.587, 15.132], [5.188, 3.43, 16.259], [1.842, 8.956, 21.718], [5.66, 2.95, 18.806], [5.319, 0.987, 19.254], [2.029, 4.906, 17.857], [8.84, 8.956, 21.716], [3.731, 9.032, 17.796], [1.759, 6.194, 19.348], [3.592, 8.63, 23.53], [3.241, 2.498, 19.562], [1.523, -0.012, 17.619], [0.176, 4.996, 19.86], [1.838, 0.984, 21.516], [3.78, 3.54, 17.929], [3.596, 5.224, 19.837], [7.534, 5.717, 16.118], [5.341, 3.705, 21.716], [0.009, 2.232, 18.986], [8.842, 3.708, 21.72], [5.44, 6.151, 19.517], [4.661, 7.816, 19.02], [3.591, 0.938, 23.471], [0.09, 6.19, 23.481], [3.593, 10.069, 22.0], [7.631, 3.061, 15.433], [7.092, 6.188, 23.476], [1.842, 3.708, 21.715], [2.055, 7.969, 18.362], [7.082, 0.164, 19.941], [0.14, 10.222, 19.852], [7.418, 10.35, 16.585], [0.094, 3.378, 23.53], [7.264, 7.069, 18.627], [5.341, 7.484, 23.106], [0.09, 10.071, 22.001], [8.791, 5.892, 19.391], [7.09, 3.379, 23.532], [7.675, 1.687, 17.797], [0.09, 8.632, 23.53], [8.839, 0.985, 21.52], [3.566, -0.178, 19.645], [9.195, 6.814, 15.542], [10.224, 2.46, 15.941], [1.966, 2.57, 17.137], [0.26, 3.868, 17.39], [8.894, 0.943, 19.312], [8.84, 7.485, 23.107], [8.842, 6.236, 21.522], [3.593, 6.188, 23.478], [5.341, 2.233, 23.106], [5.339, 0.984, 21.52], [0.091, 0.938, 23.473], [1.772, 1.217, 19.315], [7.089, 8.63, 23.531], [8.997, 9.999, 17.904], [5.339, 6.232, 21.523], [3.594, 1.802, 14.86], [8.841, 2.233, 23.106], [1.84, 7.486, 23.11], [-0.07, 8.344, 16.104], [7.086, 4.948, 19.993], [0.092, 4.823, 22.007], [5.342, 8.955, 21.714], [3.592, 4.822, 22.005], [7.092, 0.937, 23.477], [6.962, 3.697, 17.346], [7.092, 4.82, 22.004], [1.84, 6.236, 21.525], [1.841, 2.233, 23.102], [7.092, 10.071, 22.003], [3.591, 3.379, 23.53], [10.223, 7.25, 18.905], [4.461, 6.12, 14.712], [5.394, 5.268, 17.725], [0.144, 9.606, 14.315], [4.506, 7.682, 16.314], [8.816, 4.325, 18.084], [0.129, 9.896, 12.214], [6.291, 7.084, 16.84], [5.696, 9.977, 17.746], [0.23, 8.95, 18.02], [5.068, 4.434, 13.553], [9.114, 7.097, 13.596], [4.156, 1.392, 17.46], [8.966, 10.227, 10.917], [1.606, 1.079, 15.753], [5.651, 2.79, 14.441], [5.745, 4.336, 11.586], [3.398, 10.002, 15.91]]}, "run_times": ["melt and quench of 2 cells with the learned potential PET-MAD, 64 runs (162 atoms): 2,588 to 4,811 s each on 4 vCPUs (AMD EPYC, Intel Xeon).", "r²SCAN relaxation, 127 runs (162 atoms): 123 to 1,212 s each on 16 vCPUs (AMD EPYC, Intel Xeon).", "HSE06 single point, 3 runs (162 atoms): 427 to 565 s each on 16 vCPUs (AMD EPYC)."]}